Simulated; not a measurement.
{"formula": "Ag2InBSe4", "space_group": "I-4", "property": "Raman spectrum", "method": {"name": "harmonic modes at Γ, from force constants, Born charges and Raman tensors by perturbation theory in r²SCAN, with Placzek's formula for a powder's areas at 532 nm and 300 K, off resonance", "program": "The DFT code, with our own scripts for the modes, their symmetries and their areas", "known_error": "In our tests on 40 insulators, half of 110 measured Raman lines were met within 1.4%, and nine in ten within 7%; the line of largest area was the one that is measured strongest in 8 of 10 crystals (whose spectra we took from memory), and no efficiency was set against a measured one."}, "notes": ["Strongest means of largest area. Widths aren't calculated, and a narrow line may stand taller.", "Only a few kinds of bond are examined in naming a mode's motion, so it may also stretch others.", "The remaining notes are on the crystal's structure and ground state.", "r²SCAN puts Cu's and Ag's filled d levels too high, so such a compound's gap is typically 0.6 to 1.1 eV too narrow, and can close."], "caution": "Some of these results are doubtful; see the notes after them.", "structure": {"cell": {"a": 5.929, "c": 10.691}, "sites": [["Ag", "2a", 0, 0, 0], ["Ag", "2c", 0, 0.5, 0.25], ["In", "2b", 0, 0, 0.5], ["B", "2d", 0, 0.5, 0.75], ["Se", "8g", 0.2073, 0.2938, 0.8573]], "relaxed_in": "r²SCAN", "starting_structure": "a calculated one, made by putting other elements into a structure from the Materials Project or the Crystallography Open Database and relaxing it with the learned potential PET-OMat"}, "values": {"lines_allowed_by_symmetry": 15, "strongest_line_cm-1": 172, "strongest_line_percent_of_area": 40, "strongest_line_efficiency_1e-9_per_cm_per_sr": 6300, "total_efficiency_1e-9_per_cm_per_sr": 16000, "lines": [{"frequency_cm-1": 19, "symmetry": "E", "area_percent_of_strongest": null, "kinetic_energy_and_motion": "Ag 63%, Se 30%"}, {"frequency_cm-1": 57, "symmetry": "B", "area_percent_of_strongest": 17, "kinetic_energy_and_motion": "Ag 90%"}, {"frequency_cm-1": 61, "symmetry": "B", "area_percent_of_strongest": 9, "kinetic_energy_and_motion": "Ag 48%, In 34%, Se 18%"}, {"frequency_cm-1": 84, "symmetry": "E", "area_percent_of_strongest": 22, "kinetic_energy_and_motion": "Ag 52%, In 29%, Se 18%"}, {"frequency_cm-1": 125, "symmetry": "E", "area_percent_of_strongest": 40, "kinetic_energy_and_motion": "Se 54%, Ag 32%; stretches Ag–Se"}, {"frequency_cm-1": 147, "symmetry": "B", "area_percent_of_strongest": 4, "kinetic_energy_and_motion": "Se 53%, Ag 23%, In 23%; stretches Ag–Se"}, {"frequency_cm-1": 158, "symmetry": "A", "area_percent_of_strongest": 2, "kinetic_energy_and_motion": "Se 100%; bends BSe₄ groups"}, {"frequency_cm-1": 166, "symmetry": "E", "area_percent_of_strongest": 6, "kinetic_energy_and_motion": "Se 68%, Ag 19%; stretches Ag–Se"}, {"frequency_cm-1": 172, "symmetry": "A", "area_percent_of_strongest": 100, "kinetic_energy_and_motion": "Se 100%; turns BSe₄ groups"}, {"frequency_cm-1": 185, "symmetry": "B", "area_percent_of_strongest": 2, "kinetic_energy_and_motion": "Se 92%; bends BSe₄ groups"}, {"frequency_cm-1": 219, "symmetry": "E", "area_percent_of_strongest": 9, "kinetic_energy_and_motion": "Se 76%, In 23%; bends BSe₄ groups"}, {"frequency_cm-1": 224, "symmetry": "B", "area_percent_of_strongest": 3, "kinetic_energy_and_motion": "Se 76%, In 22%; bends BSe₄ groups"}, {"frequency_cm-1": 229, "symmetry": "A", "area_percent_of_strongest": 8, "kinetic_energy_and_motion": "Se 100%; stretches B–Se symmetrically"}, {"frequency_cm-1": 511, "symmetry": "B", "area_percent_of_strongest": 12, "kinetic_energy_and_motion": "B 95%; stretches B–Se antisymmetrically"}, {"frequency_cm-1": 530, "symmetry": "E", "area_percent_of_strongest": 17, "kinetic_energy_and_motion": "B 94%; stretches B–Se antisymmetrically"}], "optical_modes_by_where_symmetry_allows_them": {"Raman": "3A", "Raman and infrared": "6B + 6E"}, "mean_electronic_permittivity": 8.19}, "ground_state": {"method": "r²SCAN", "program": "dft", "energy_above_hull_meV_per_atom": 32, "magnetic_order": "none"}, "notes_on_the_results": {"notes": ["Its lines under 50 cm⁻¹ aren't counted among the strongest, in the shares or in the efficiencies. They lie close to the laser's own line, and their areas go nearly as the inverse square of an unsure frequency. As calculated, and in percent of the strongest line above 50 cm⁻¹, the area is 13 at 19 cm⁻¹.", "In the vibration at 172 cm⁻¹, with the largest move of an atom taken as 0.1 Å, the first-order changes of length include +0.08 Å for In–Se (2.61 Å long) and −0.06 to −0.05 Å for Ag–Se (2.62 to 2.71 Å long).", "For the three strongest lines above 50 cm⁻¹, the sites with at least 15% of the kinetic energy are: Se (100%) in the A line at 172 cm⁻¹; Se (54%) and Ag2 (32%) in the E line at 125 cm⁻¹; Ag1 (39%), In (29%) and Se (18%) in the E line at 84 cm⁻¹. An element's sites are numbered in the structure's order.", "With a least direct gap of only 1.09 eV in r²SCAN, the Raman strengths are rough, and in our test a gap of 1.2 eV gave ZnO the wrong strongest line. They grow fast as a gap narrows, so any error in the gap shows in them, and a laser of 2.33 eV that is near the real gap, or above it, gives other strengths, by resonance.", "The lowest frequency is too near zero to tell whether the crystal would distort, since for such a vibration a real one under 20 cm⁻¹ can't be told from an imaginary one.", "Polar modes are given at their transverse frequencies, with only the Raman area that is scattered within about 15 cm⁻¹ of those. Their longitudinal and oblique waves scatter at other frequencies, up to 543 cm⁻¹, and are left out of the lines, the total and the shares.", "A separate calculation of its harmonic spectrum, by frozen waves, found no imaginary mode at its own wavevectors."]}, "run_times": {"this_property": ["r²SCAN DFPT Γ-point phonons, permittivity and Born charges with their ground state (8 atoms, 128 k-points, 432-point k-mesh for the density and further k-points of its own for the field's response): 98 s on 16 vCPUs (AMD EPYC).", "r²SCAN DFPT Raman tensors and χ⁽²⁾ with their ground state (8 atoms, 4×4×4 k-mesh, 9×9×9 k-mesh for the density and further k-points of its own for the field's response): 17 min on 16 vCPUs (AMD EPYC).", "Together these used 5.1 vCPU-hours."]}}